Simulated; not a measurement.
{"fragment": "CH", "formula": "CH", "covered_by": "Si*, 24 in the cell, or 15.7 a nm²", "face": "TaSi₂(10-12)", "about": "Part of a network of reactions for the thermal atomic layer deposition of TaSi2 on itself. The slab was cut from the crystal at rev-vdW-DF2's lattice (a = 4.800, c = 6.586 Å), and is 7.6 Å thick, with its lowest 52% of atoms held and Si outermost. In rev-vdW-DF2 it had the lowest surface energy of 24 endings of 6 low-index faces that aren't polar, each in its smallest cell, at chemical potentials midway between those of the film's equilibria with its two neighbouring solids. In rev-vdW-DF2's tests of this slab with Cl, CO and an adatom, a finer k-mesh than the energies' moved an energy of adsorption by up to 0.009 eV (0.6%), a wider cell (where the site was the same) by 0.01 eV (0.7%), and more held layers by 0.06 eV (3.8%), where the percentages are of those energies' mean size.", "method": "Plane-wave PAW DFT in our DFT code. rev-vdW-DF2 made the structures and vibrations, from starts that learned potentials proposed, and r²SCAN+rVV10, optB88-vdW and RPBE are single points on those structures. optB88-vdW is close kin to rev-vdW-DF2, so their agreement shows little. RPBE has no dispersion, so it binds large fragments too weakly, to the slab and to each other. A star marks what is adsorbed. Energies are electronic, with no zero-point energy unless they say so. PET-MAD ran with D3 dispersion. The slab is Ta27Si60, with its lowest 45 atoms held, in a cell of 1.53 nm² by 25 Å, with a dipole correction. Its k-mesh is 2×2 shifted for structures and 3×3 shifted for energies, which are extrapolated from a Gaussian smearing of 0.2 eV. Each energy had a search for lower electronic states. rev-vdW-DF2's also tested for a magnet, and the other methods have spin only where it found one. In a bond or a structure the slab's atoms are marked (s) and the layer's (l), and z is from the slab's highest atom under the layer alone. Atoms count as bonded within 1.22 times the sum of their covalent radii plus 0.1 Å, and hollows of different stacking aren't told apart. Wavenumbers are with the slab held still, so by the reduced mass the stretch of a bond to one of its atoms is too low, by up to about half where that atom is much the lighter. The layer is held still too, so the stretch of a heavy atom's bond to one of its light atoms can be several times too low. The layer serves as the surface. Its atoms stay near their places in the lowest arrangement found in which all touch the slab, and none of the slab's moves by over about 1.8 Å. Each energy is taken against that layer alone. Whatever the equation names is added to the whole layer. Whether such a layer would form, or last at a process's temperature, isn't tested here.", "the_layer_alone_in_rev-vdW-DF2": {"copies_by_their_bonds": {"Si to 1 Si": 7, "Si to 1 Si and 1 Ta": 4, "Si to 2 Si and 1 Ta": 4, "Si to 3 Si and 1 Ta": 3, "no bond to the slab": 2, "Si to 1 Si and 2 Ta": 2, "Si to 3 Si and 2 Ta": 1, "Si to 2 Si and 2 Ta": 1}, "contacts_of_bonding_length_between_copies": {"Si–Si": 36}, "it_rebuilds_the_face": "It moves atoms of the slab by up to about 1.6 Å."}, "known_errors": ["Against 9 binding energies of H, O and small molecules on Ru, Rh and Ir, derived from measurements, the mean absolute error was 0.33 eV (29% of the mean size) in rev-vdW-DF2, 0.49 (43%) in r²SCAN+rVV10, 0.33 (29%) in optB88-vdW and 0.29 (25%) in RPBE. In rev-vdW-DF2, all of them were too strong. RPBE's error is mostly that of NH₃ and two alkanes, which it binds too weakly or not at all. In rev-vdW-DF2, 7 differences between them of over 0.2 eV (0.61 on average) were 25% off, and 100% had the right sign. So rev-vdW-DF2 missed our pass mark (0.2 eV and 25%, with differences under 50% off and 85% right in sign). Trends between faces are barely tested. No measured case had a halogen, a precursor or a large ligand, or was on Mo or a compound.", "That check is of clean faces. Among spectators only two values were checked, water's binding among O on Ru and CO's barrier to burning among O on Rh (with 0.44 of a layer, against the measured 0.5), and the mean absolute error was 0.18 eV (20% of the mean size) in rev-vdW-DF2, 0.33 (37%) in r²SCAN+rVV10, 0.18 (21%) in optB88-vdW and 0.27 (30%) in RPBE. These are too few for a pass.", "A lower arrangement may exist. A fragment that is no step's reactant has seldom had such a start.", "Of 161 random states and tops on covered faces, a search twice as long from another seed found one lower by over 0.1 eV for 29 (18%), by 1.12 eV at most, and only a higher one for 25. It found one for 1 of the 2 that had none.", "In 14 random cases with no spin in the narrower cells, VASP's r²SCAN+rVV10 gave the saddles' heights over their two ends within 0.008 eV of this program's on average (1.0% of their mean size), and 0.04 eV at worst."], "search": "The learned potential PET-MAD relaxed 32 starts, and then 16 changes to the lowest. Another learned potential relaxed the lowest again, with more starts. DFT relaxed 4 of the proposed structures.", "reaction": "CH4(g) → CH* + 1.5 H2(g)", "its_energy_eV": {"covered": {"rev-vdW-DF2": 0.62, "r²SCAN+rVV10": 0.66, "optB88-vdW": 0.59, "RPBE": 1.02, "range": "0.43 eV, 60% of their mean size (0.07 eV without RPBE)", "signs": "agree"}, "clean": {"rev-vdW-DF2": 0.72, "r²SCAN+rVV10": 0.77, "optB88-vdW": 0.69, "RPBE": 1.11}}, "rise_from_the_clean_face_eV": {"rev-vdW-DF2": -0.09, "r²SCAN+rVV10": -0.11, "optB88-vdW": -0.1, "RPBE": -0.09, "range": "0.02 eV, of values near zero (0.02 eV without RPBE)", "signs": "agree"}, "in_rev-vdW-DF2": {"bonded": "C to 3 Si", "bonded_on_the_clean_face": "C to 2 Si and 1 Ta", "bonds_to_the_slab_Å": {"C1–Si(l)": [1.88, 1.91, 1.95]}, "own_bonds_Å": {"C1–H2": 1.1}, "bader_charge_e": -1.92, "bader_charges_e": {"C1": -1.97, "H2": 0.06}, "work_function_eV": {"the_layer_alone": 4.69, "with_it": 4.58}, "wavenumbers_cm-1": "480 509 636 846 939 2971", "structure_Å": "C1 0.00 0.00 2.34; H2 -0.28 -0.05 3.41; Si(l) -1.58 -0.14 1.21; Si(l) 0.66 1.68 1.81; Si(l) 0.93 -1.56 1.75"}, "doubts": ["Some of these results are doubtful; see the notes after them."], "notes_on_the_results": {"doubts": ["CH* moves an atom of the slab or the layer by 1.3 Å, so it doesn't simply lie on the face as that was cut.", "In rev-vdW-DF2 1 of 4 starts of CH* didn't stay as they were. The lowest of those moved an atom of the surface by 1.7 Å, 0.30 eV above the given state.", "The layer itself may not last. In rev-vdW-DF2 a structure of it in which a copy rose out of contact with the slab lay 0.34 eV lower, and was set aside."]}, "run_times": ["a search for a fragment's layers with the learned potential PET-MAD (120 atoms): 3,167 s on 16 vCPUs (AMD EPYC).", "anneals by molecular dynamics, and relaxations with a learned potential, and not DFT (111 atoms): 125 s on one shared H100.", "relaxations with a learned potential, and not DFT, 2 runs (111 to 113 atoms): 2 to 9 s each on one shared H100.", "rev-vdW-DF2 relaxation of a slab in our DFT code, 9 runs (111 to 113 atoms): 98 to 163 s each on 16 vCPUs (AMD EPYC, Intel Xeon).", "rev-vdW-DF2 single point on a slab in our DFT code, with a search for lower electronic states, 4 runs (111 to 113 atoms): 102 to 619 s each on 16 vCPUs (AMD EPYC, Intel Xeon).", "a search for a fragment's poses with the learned potential PET-MAD (113 atoms): 267 s on 16 vCPUs (AMD EPYC).", "r²SCAN+rVV10 single point on a slab in our DFT code, with a search for lower electronic states, 2 runs (111 to 113 atoms): 198 to 321 s each on 16 vCPUs (AMD EPYC, Intel Xeon).", "optB88-vdW single point on a slab in our DFT code, with a search for lower electronic states, 2 runs (111 to 113 atoms): 78 to 251 s each on 16 vCPUs (AMD EPYC, Intel Xeon).", "RPBE single point on a slab in our DFT code, with a search for lower electronic states, 2 runs (111 to 113 atoms): 64 to 93 s each on 16 vCPUs (AMD EPYC, Intel Xeon).", "rev-vdW-DF2 force constants of an adsorbate by finite differences in our DFT code (113 atoms): 497 s on 16 vCPUs (Intel Xeon)."]}